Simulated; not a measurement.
{"material": "amorphous Si₅₉H₃₄C₇ at 2.000 g/cm³", "nominal_atomic_percent": {"C": 7.0, "H": 34.0, "Si": 59.0}, "how_its_cells_were_made": "Learned potentials (NEPs) cooled 6 melts of about 129 atoms (starting temperature 2200 to 2400 K) at 5.1 to 21 K/ps, at the stated density. Of several coolings of each, the amorphous one of lowest energy was annealed by the learned potential PET-MAD. The amorphous ones were 6 from NEP89. VASP, in r²SCAN+rVV10 without spin, then relaxed each glass's atoms at 0 K. Springs hindered gas molecules from forming while it was hot. The density is an input. So fast a quench leaves far more dangling bonds than a real film has, and the composition may really crystallise or unmix.", "caution": "Some of these results are doubtful; see the notes after them.", "remarks": ["Some of these results are doubtful; see the notes after them."], "cell": "Number 6 of 6. One cell's values scatter about the glass's.", "atoms_in_the_cell": {"C": 9, "H": 44, "Si": 76}, "structure": {"method": "A learned potential's quench, last relaxed in r²SCAN+rVV10 by our DFT code.", "cubic_cell_side_angstrom": 12.383, "positions_angstrom": {"C": [[3.28, 4.16, 0.83], [2.12, 6.73, 6.68], [0.07, 6.03, 11.79], [6.24, 6.12, 9.16], [1.35, 6.56, 11.17], [9.76, 4.39, 8.77], [4.77, 6.99, 11.86], [9.79, 7.18, 10.27], [3.08, 6.07, 7.7]], "H": [[1.14, 7.04, 10.21], [11.75, 6.84, 12.01], [2.22, 4.07, 0.54], [6.9, 5.71, 8.4], [8.81, 7.35, 9.84], [5.85, 9.0, 8.91], [3.67, 3.15, 0.99], [2.73, 6.23, 8.73], [1.83, 7.3, 11.82], [3.35, 8.43, 9.68], [6.96, 7.86, 7.35], [5.25, 7.88, 11.48], [9.99, 7.93, 11.03], [9.83, 6.2, 10.72], [8.83, 4.51, 9.33], [5.42, 5.43, 9.35], [6.79, 6.29, 10.08], [4.12, 6.56, 11.09], [12.14, 8.41, 8.92], [9.18, 8.56, 7.9], [0.28, 5.22, 8.09], [0.37, 3.72, 2.07], [0.27, 5.5, 0.35], [4.09, 6.48, 7.63], [5.53, 6.26, 12.14], [10.07, 5.37, 8.41], [11.96, 5.32, 11.13], [10.59, 7.72, 7.24], [0.52, 3.12, 9.43], [2.85, 9.48, 11.53], [3.16, 4.99, 7.55], [9.58, 4.89, 12.19], [6.94, 4.2, 10.54], [3.83, 4.61, 0.0], [10.55, 7.25, 9.49], [5.83, 7.07, 8.81], [10.53, 4.02, 9.46], [3.12, 4.11, 10.03], [5.87, 6.22, 6.32], [7.5, 8.01, 11.88], [10.85, 2.95, 6.68], [8.61, 9.97, 11.47], [2.06, 5.76, 11.0], [4.16, 7.24, 0.35]], "Si": [[3.38, 0.33, 7.16], [12.23, 7.71, 2.42], [10.47, 1.27, 1.18], [9.47, 11.62, 4.98], [6.54, 8.44, 6.06], [0.66, 1.57, 5.27], [0.75, 3.93, 5.13], [10.24, 2.3, 3.23], [6.19, 2.92, 10.68], [8.42, 0.85, 0.2], [2.98, 4.16, 4.48], [4.83, 3.32, 5.74], [7.7, 11.16, 1.11], [4.52, 0.74, 3.48], [5.02, 0.64, 1.1], [10.62, 5.95, 2.66], [6.23, 1.86, 4.54], [3.46, 5.15, 2.41], [9.57, 10.57, 10.5], [4.1, 11.54, 5.29], [6.58, 1.38, 8.92], [2.73, 0.99, 10.41], [3.63, 11.61, 9.15], [6.57, 10.26, 8.56], [9.53, 3.2, 7.36], [9.88, 11.59, 7.24], [7.27, 4.14, 1.9], [1.1, 0.71, 7.35], [2.92, 6.49, 4.97], [11.82, 10.58, 11.22], [12.13, 2.45, 0.03], [4.39, 8.3, 5.27], [11.71, 0.6, 10.98], [9.36, 9.55, 1.56], [2.13, 7.16, 2.81], [8.35, 4.29, 5.58], [5.73, 5.51, 3.05], [11.66, 9.72, 1.1], [11.79, 11.87, 2.08], [12.23, 11.14, 7.44], [6.61, 2.31, 0.52], [8.1, 2.97, 3.71], [9.58, 9.55, 3.91], [9.48, 6.12, 4.72], [8.83, 1.12, 8.25], [5.09, 9.26, 3.21], [2.08, 0.88, 3.48], [2.85, 0.19, 0.2], [2.96, 9.38, 2.36], [7.25, 12.2, 4.97], [1.04, 0.97, 1.36], [3.99, 2.91, 9.88], [5.69, 11.09, 12.26], [3.43, 10.31, 0.25], [2.67, 9.49, 8.87], [2.2, 10.96, 4.01], [0.71, 1.64, 9.44], [0.79, 9.97, 5.59], [11.67, 8.66, 4.47], [6.27, 11.31, 3.0], [8.99, 5.52, 1.03], [0.39, 9.72, 9.26], [11.26, 0.47, 4.18], [6.19, 5.11, 5.4], [0.52, 5.73, 6.71], [11.12, 7.04, 6.03], [2.43, 8.63, 6.67], [6.09, 10.72, 6.32], [8.1, 7.69, 0.82], [9.42, 0.53, 10.46], [6.59, 7.61, 2.58], [4.65, 2.2, 7.74], [11.81, 4.05, 3.19], [8.02, 7.9, 4.4], [5.78, 11.81, 10.0], [8.86, 9.9, 8.42]]}}, "density": {"method": "It's an input.", "g_per_cm3": 2.0}, "pressure": {"method": "The static pressure at that density, in r²SCAN+rVV10 by our DFT code.", "known_error": "It was within 1.5 GPa of VASP's in 19 films. It depends on the quench, and isn't a prediction of a deposited film's stress.", "gpa": 1.9}, "thermal_conductivity": {"method": "Calculated by the harmonic theory of Allen and Feldman, in r²SCAN+rVV10 without spin, by our plane-wave PAW DFT code. That relaxed the cell's atoms again at its volume, to 0.003 eV/Å, and found its force constants by perturbation theory, at 500 eV and the k-point (¼, ¼, ¼). They were interpolated to 4×4×4 wavevectors, with the long-ranged forces of the Born charges. A mode's diffusivity sums its couplings to the others by the heat flux, and we gave that sum's delta function a Gaussian's standard deviation of 1.1 meV, which is four spacings of the lower half of the modes. The modes have Bose–Einstein statistics, and the structure is frozen at every temperature. Anharmonicity, the long free paths of sound waves, any electrons' heat and a film's interfaces are left out.", "known_error": "It failed its check, and can read far too low. For 17 films of silicon nitride, silicon and carbon at room temperature, it gave a median 0.7 of the measured value, and 0.4 to 1.0 for eight in ten. It told them apart no better than one constant does. Hydrogenated silicon came out at a third of the measured value, and a bulk diamond-like carbon at under a tenth. Three carbon films read 0.8 to 1.5 at room temperature, and 0.4 to 0.9 at 100 K.", "cautions": ["Some of these results are doubtful; see the notes after them."], "at_300_k_w_per_m_k": 0.55, "along_x_y_and_z_at_300_k_w_per_m_k": [0.652, 0.493, 0.505], "by_temperature_w_per_m_k": {"100 K": 0.346, "150 K": 0.442, "200 K": 0.496, "250 K": 0.529, "300 K": 0.55, "400 K": 0.573, "500 K": 0.585, "600 K": 0.592}, "notes_on_the_results": {"cautions": ["In this cell, halving or doubling the Gaussian changes the value at 100 K by 11%."]}}, "dielectric_response": {"method": "Perturbation theory in r²SCAN+rVV10 by our DFT code, on a shifted 2×2×2 mesh, with the ions' part from the harmonic modes at Γ. One soft mode can dominate that part in a cell.", "known_error": "These weren't checked against measurements, and defect levels in a quenched cell's gap can inflate them. In 16 cells the electronic constant was a median 7% above that of a method in VASP, and the static one 11%.", "electronic_dielectric_constant": 10.9, "static_dielectric_constant": 11.8, "mean_born_charges_e": {"C": -0.51, "H": -0.21, "Si": 0.18}}, "notes_on_the_results": {"caution": ["Some or all of this glass's cells have partly unmixed, into domains about as wide as a cell. So the values can depend on the cell's size, and needn't be a uniform glass's."], "remarks": ["The cells together hold free molecules, which a real film might lose: 2 C2H6, 16 CH4."]}, "run_times": ["r²SCAN+rVV10 relaxation, perturbation theory with a field and Allen–Feldman sums in our DFT code (129 atoms): 1,820 s on 16 vCPUs (AMD EPYC)."]}